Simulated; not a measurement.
{"formula": "CaPaUS6", "space_group": "P-31c", "property": "magnetic ground state among collinear orders", "method": {"name": "r²SCAN+rVV10", "program": "dft", "known_error": "On compounds of Ce, Yb and the actinides in our tests, it told rightly whether a magnet has a net moment or is an antiferromagnet in 29 of 41, and gave moments to 30 of 43 that have no magnetic order. Its competing phases and elements may have used any of our builds. Put on one zero, their energies agreed within 0.13 meV per atom in nine of ten, but about one magnetic run in fifty ended in another state."}, "notes": ["The moments are spins alone, and a site's is that within a sphere whose radius is about 0.4 of its atom's shortest bond.", "The values with spin–orbit coupling rest on a further run, with no atom moved and the spins started along c. All the others leave it out. A small change in an actinide's spin doesn't show that the coupling matters little.", "Few compounds of Pa have been made, so a missing competing phase is likelier than usual.", "A partly filled 5f shell has several states in r²SCAN, and a calculation can end in one that is up to 0.1 eV per atom above the lowest, with another gap and another ranking of the magnetic orders.", "The moments on uranium are the spins alone, without the orbital moment, which opposes the spin and is usually as large or larger. The real moments on uranium, and their order, may be quite different, or they may vanish.", "r²SCAN puts the filled 5f levels of uranium too high and the empty ones too low, so the real gap may be much wider than r²SCAN's.", "With spin–orbit coupling a gap in r²SCAN+rVV10 is usually too narrow, so it needn't be nearer the real one than the gap without."], "caution": "Some of these results are doubtful; see the notes after them.", "values": {"magnetic_order": "ferromagnetic", "kind_of_order_is_decided_in_this_method": false, "net_moment_μB_per_formula_unit": 1.0, "magnetisation_T": 0.049, "site_moments_μB": {"U": 1.17, "S": -0.04}, "with_spin_orbit": {"sizes_of_spin_moments_μB": {"U": 1.06}, "net_spin_moment_μB_per_formula_unit": 0.92}, "without_it_on_the_same_k_points": {"sizes_of_spin_moments_μB": {"U": 1.17}, "net_spin_moment_μB_per_formula_unit": 1.0}, "list_of_orders": [{"order": "parallel spins", "energy_meV_per_magnetic_atom": 0}, {"order": "spins opposed in none of the U–U pairs at 6.86 Å and half at 7.10 Å", "energy_meV_per_magnetic_atom": 0.1}, {"order": "spins opposed in none of the U–U pairs at 6.86 Å and all at 7.10 Å", "energy_meV_per_magnetic_atom": 0.2}, {"order": "spins opposed in 2/3 of the U–U pairs at 6.86 Å and 1/3 at 7.10 Å", "energy_meV_per_magnetic_atom": 0.2}]}, "structure": {"cell": {"a": 6.856, "c": 11.795}, "sites": [["Ca", "2b", 0, 0, 0], ["Pa", "2c", "1/3", "2/3", 0.25], ["U", "2d", "2/3", "1/3", 0.25], ["S", "12i", 0.0029, 0.3593, 0.6292]], "relaxed_in": "r²SCAN+rVV10", "starting_structure": "a calculated one from the Alexandria database"}, "ground_state": {"method": "r²SCAN+rVV10", "program": "dft", "energy_above_hull_meV_per_atom": 78}, "notes_on_the_results": {"notes": ["By their coarse meshes of k-points, the list's energies can be several meV off.", "The lowest orders that were compared lie within 1 meV per magnetic atom of each other, so in this method the crystal would order only below about 10 K, if at all, unless other pairs of spins couple more strongly.", "The magnetic order is undecided, since the lowest states are too close to rank with confidence. One of them has opposed spins and no net moment, and the values are for another.", "This is the lowest state found from seven collinear starts. The list's distances and energies, per U, are from rougher runs with fewer k-points, on the structure relaxed from parallel spins. The list leaves out further states, from +0.3 up."]}}